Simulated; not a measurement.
{"formula": "SrHAsO4", "space_group": "P2/c", "property": "band gap", "method": {"name": "HSE06, without phonons or spin–orbit coupling, but for the values that name the coupling", "program": "dft", "known_error": "In our tests on crystals other than halides to which it gave 4 to 6 eV, HSE06 missed 14 measured band gaps by 0.4 eV on average, nearly always too narrow, and 28 edges of absorption by as much, either way."}, "values": {"band_gap_eV": 5.64, "gap_type": "direct", "valence_top_at": "Γ", "conduction_bottom_at": "Γ", "least_direct_gap_eV": 5.64, "band_gap_with_spin_orbit_eV": 5.64}, "structure": {"cell": {"a": 4.842, "b": 6.097, "c": 5.928, "beta": 91.49}, "sites": [["Sr", "2e", 0, 0.2419, 0.25], ["H", "2b", 0.5, 0.5, 0], ["As", "2f", 0.5, 0.7842, 0.25], ["O", "4g", 0.2618, 0.0837, 0.5952], ["O", "4g", 0.3144, 0.3948, 0.9172]], "relaxed_in": "r²SCAN", "starting_structure": "a calculated one, made by putting other elements into a structure from the Materials Project or the Crystallography Open Database and relaxing it with the learned potential PET-OMat"}, "ground_state": {"method": "r²SCAN", "program": "dft", "energy_above_hull_meV_per_atom": 19, "band_gap_eV": 4.44, "magnetic_order": "none"}, "notes_on_the_results": {"notes": ["Spin–orbit coupling doesn't change the gap in r²SCAN on this structure, and so is taken not to change HSE06's."]}, "run_times": {"this_property": ["HSE06 single point with band energies (14 atoms, 36 k-points, bands at 6 k-points): 19 s on 16 vCPUs (Intel Xeon).", "r²SCAN+SOC single point with band energies (14 atoms, 54 k-points, with a search for the band edges over many further k-points): 18 s on 16 vCPUs (Intel Xeon).", "Together these used 9.9 vCPU-minutes.", "Of these, the runs added for a study of the band edges with spin–orbit coupling (methods run: r²SCAN+SOC) used 4.8 vCPU-minutes.", "A calculation may also rest on runs that weren't added for it."]}}